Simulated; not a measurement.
{"formula": "La2IrGa12", "space_group": "P4/nbm", "property": "Bader charges", "method": {"name": "r²SCAN, with Bader's analysis of the density", "program": "our DFT code", "known_error": "In our tests on over 100 crystals, our DFT code's and VASP's mean charges of an element differed by 0.01 e in the median, and by about 0.3 e at most, in perchlorates, where our DFT code's match a calculation with all the electrons."}, "notes": ["Sites are numbered by element in the order of the structure's list, and are given only where an element's atoms differ by 0.05 e or more.", "A Bader charge is not an oxidation state: in a salt it's usually smaller, and in an alloy it also counts how the atoms share the space.", "Our own script averages the atoms' charges, and gives any maximum of the density on a bond between two like atoms of a non-metal or metalloid to those atoms.", "Electrons between the atoms, as in an electride, count as an atom's unless the density has a maximum there.", "The values leave out spin–orbit coupling."], "values": {"mean_charges_e": {"La": 1.43, "Ir": -1.45, "Ga": -0.12}, "charges_of_unlike_sites_e": {"Ga1": -0.61, "Ga2": -0.43, "Ga3": 0.25, "Ga4": -0.08}, "mean_basin_volumes_Å3": {"La": 22.9, "Ir": 23.0, "Ga": 18.7}}, "structure": {"origin_choice": 2, "cell": {"a": 6.11, "c": 15.724}, "sites": [["La", "4h", 0.75, 0.25, 0.2416], ["Ir", "2c", 0.75, 0.25, 0], ["Ga", "4g", 0.25, 0.25, 0.1838], ["Ga", "4g", 0.25, 0.25, 0.3404], ["Ga", "8m", -0.0001, 1.0001, 0.0853], ["Ga", "8m", 0.0498, 0.9502, 0.4263]], "relaxed_in": "r²SCAN", "starting_structure": "a calculated one from the Alexandria database"}, "ground_state": {"method": "r²SCAN", "program": "our DFT code", "energy_above_hull_meV_per_atom": 4, "magnetic_order": "none"}, "run_times": {"this_property": ["Our DFT code, r²SCAN single point with Bader charges (30 atoms, 144 k-points): 45 s on 16 vCPUs (Intel Xeon)."]}}